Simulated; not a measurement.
{"formula": "LaSnF5", "space_group": "C2/c", "property": "Mössbauer parameters", "of": {"nucleus": "119Sn"}, "method": {"name": "r²SCAN", "program": "dft", "known_error": "In our tests its isomer shifts missed 27 measured ones by 0.12 mm/s on average, and its splittings were typically a quarter off, and too large for tin(II)."}, "notes": ["The parameters are for atoms at rest. Velocities are for the γ ray of 23.87 keV. The splitting has the sign of eQVzz, for the excited level's tabulated quadrupole moment Q of −132 mb (Stone, IAEA, INDC(NDS)-0833, 2021).", "The isomer shift is against CaSnO₃ or SnO₂, from the density at the nucleus by a straight line that is fitted to the measured shifts of 27 sites. How well it ranks similar crystals hasn't been tested.", "Spin–orbit coupling is left out, which can move the gradients at and beside Sn. In our tests it moved some heavy elements' by next to nothing, and Bi's in Bi₂Se₃ by over half.", "The remaining notes are on the crystal's structure and ground state.", "The gap of a halide in r²SCAN is typically 25 to 35% too narrow, by our tests."], "values": {"sites": {"Sn": {"isomer_shift_mm_per_s": 3.38, "quadrupole_splitting_mm_per_s": 1.62, "Vzz_1e21_V_per_m2": -19.0, "asymmetry": 0.39, "Vzz_axis": "along b"}}}, "structure": {"cell": {"a": 9.171, "b": 7.633, "c": 9.032, "beta": 109.49}, "sites": [["La", "4a", 0, 0, 0], ["Sn", "4e", 0, 0.4842, 0.25], ["F", "4e", 0, 0.9281, 0.25], ["F", "8f", 0.0502, 0.2868, 0.1126], ["F", "8f", 0.2407, 0.4288, 0.4067]], "relaxed_in": "r²SCAN", "starting_structure": "a calculated one from the Alexandria database"}, "ground_state": {"method": "r²SCAN", "program": "dft", "energy_above_hull_meV_per_atom": 151, "magnetic_order": "none"}, "notes_on_the_results": {"notes": ["By Löwdin's projections, Sn's valence shell holds 1.76 s and 1.08 p electrons, of which the p orbital along the axis of Vzz holds 0.51 electrons, and the two across it 0.29 each on average. These counts move charge from anions to cations, so they compare only between sites with like neighbours, and to about 0.03 electron. In our tests such counts followed large changes of a gradient, but not always those of about 10%. In a few test crystals an s electron was worth about +3.6 mm/s of shift, and a p electron −0.4."]}, "run_times": {"this_property": ["r²SCAN single point with electric field gradients (14 atoms, 128 k-points): 23 s on 4 vCPUs (AMD EPYC).", "r²SCAN single point (14 atoms, 128 k-points): 25 s on 4 vCPUs (AMD EPYC).", "Together these used 3.2 vCPU-minutes."]}}